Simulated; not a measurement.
{"formula": "Cu2ZnSiS4", "space_group": "Pmn2_1", "property": "the gap in a hybrid made for molecules, with unscreened exchange at long range", "method": {"name": "a long-range corrected hybrid, starting from the crystal as relaxed in r²SCAN", "program": "dft", "settings": {"hybrid": "LC-wPBE"}, "run_in": "LC-ωPBE", "as_run": ["The DFT code calculated the crystal as relaxed in r²SCAN, with no atom moved, in LC-ωPBE, which has no exact exchange at short range and 100% at long range, on PBE."], "in_general": "CAM-B3LYP (Yanai et al., 2004) and LC-ωPBE (Vydrov and Scuseria, 2006) lack a crystal's screening. Spin–orbit coupling and zero-point motion are left out. Allowing for those, in our tests CAM-B3LYP's gaps were 1 to 3 eV too wide in semiconductors and main-group oxides, and LC-ωPBE's 4 to 5, reaching 5 and 7 with partly filled d shells. CAM-B3LYP was within about 1 eV in alkali halides and alkaline-earth fluorides. The DFT code gives the levels and the moments. Our own scripts find the band edges, taking levels between the k-mesh's points from a like hybrid of shorter range."}, "notes": ["The DFT code calculated the crystal as relaxed in r²SCAN, with no atom moved, in LC-ωPBE, which has no exact exchange at short range and 100% at long range, on PBE."], "structure": {"cell": {"a": 7.311, "b": 6.41, "c": 6.116}, "sites": [["Cu", "4b", 0.248, 0.1717, 0], ["Zn", "2a", 0, 0.3483, 0.4908], ["Si", "2a", 0, 0.6702, 0.9897], ["S", "2a", 0, 0.3553, 0.8738], ["S", "2a", 0, 0.6804, 0.3405], ["S", "4b", 0.2371, 0.8341, 0.8712]], "relaxed_in": "r²SCAN", "starting_structure": "a measured one from the Crystallography Open Database"}, "values": {"band_gap_by_LC-ωPBE_in_eV": 7.62}, "notes_on_the_results": {"notes": ["Band gap (LC-ωPBE): 7.62 eV, direct, at Γ. r²SCAN's own gap is 1.79 eV, and direct."]}, "run_times": {"this_calculation": ["LC-ωPBE single point (16 atoms, 36 k-points): 63 s on 16 vCPUs (AMD EPYC).", "The DFT code, double-range-separated hybrid single point with band energies (16 atoms, 36 k-points, bands at 2 k-points): 66 s on 16 vCPUs (AMD EPYC).", "Together these used 34 vCPU-minutes."]}}